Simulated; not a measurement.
{"formula": "Cu2CdGeTe2Se2", "space_group": "Fmm2", "property": "point defect", "of": {"defect": "Li on Cd's site"}, "method": {"name": "HSE06 supercell at one k-point, with the atoms held where r²SCAN+rVV10 left them after a search in PBEsol, and corrected for its size", "program": "VASP 6.6.1, with our DFT code for the band gap and the permittivities, and pydefect 0.10.1 for the correction", "known_error": "Only two deep acceptors' levels were checked, which were 0.06 and 0.13 eV deeper than measured; those tests had no host whose gap r²SCAN closes."}, "notes": ["Charges from +1 to −1 were calculated, in a supercell of 48 atoms whose images lie 11.0 Å apart. There, at one mean-value k-point, away from Γ, VASP relaxed eight defect structures with PBEsol, and then, with r²SCAN+rVV10, the best at each charge that the defect held. A relaxation stops, often at its first step in the second functional, once it is predicted to gain under 4 meV more in the first or 8 meV in the second, and that gain is counted. One that runs out of steps may have up to 50 meV left. The size correction (after Kumagai and Oba) uses a static permittivity of 12.8 to 13.6 by axis, from our DFT code's perturbation theory with r²SCAN. That functional gives this crystal a direct gap of only 0.06 eV, so the permittivity is a rough one, from a coarse k-mesh that avoids the points of high symmetry.", "A shallow level's depth isn't the hybrid's own, since the model takes its mass and permittivity from the study in r²SCAN.", "The remaining notes are on the crystal's structure and ground state.", "r²SCAN+rVV10 puts Cu's and Ag's filled d levels too high, so such a compound's gap is typically 0.6 to 1.1 eV too narrow, and can close."], "caution": "Some of these results are doubtful; see the notes after them.", "values": {"host_band_gap_eV": 0.61, "stable_charges": [0, -1], "transition_levels": [{"charges": "0/-1", "above_valence_band_eV": 0.03, "below_conduction_band_eV": 0.58, "kind": "shallow acceptor"}]}, "structure": {"cell": {"a": 8.407, "b": 8.452, "c": 11.439}, "sites": [["Cu", "8b", 0.25, 0.25, 0], ["Cd", "4a", 0, 0, 0.2255], ["Ge", "4a", 0, 0, 0.732], ["Te", "8c", 0, 0.2381, 0.8752], ["Se", "8d", 0.2285, 0, 0.6016]], "relaxed_in": "r²SCAN+rVV10", "starting_structure": "a calculated one from the Open Quantum Materials Database"}, "ground_state": {"method": "r²SCAN+rVV10", "program": "our DFT code", "energy_above_hull_meV_per_atom": 30, "magnetic_order": "none"}, "notes_on_the_results": {"notes": ["VASP then ran HSE06 on two of the defect's structures and on the perfect cell, with the atoms held. Those are the states that were stable in r²SCAN or might become so, and the hybrid hasn't tested any other charge. The valence-band top is the perfect cell's highest level, moved by r²SCAN's step from its k-point to the true top, and the gap of 0.6 eV is HSE06's by our DFT code. Spin–orbit coupling is left out, and may narrow that gap by up to a few tenths of an eV.", "As the Fermi level rises through the gap, the defect's charge goes from 0 to −1. (0/−1) is shallow: no deeper state of its hole was found, and a hydrogen-like model with a calculated band mass of 0.39 free-electron masses binds it by roughly 0.03 eV. No positive state was found to be stable in the gap.", "Counting from the valence-band top, the study from r²SCAN+rVV10's energies, in the same gap, has (0/−1) shallow, about 0.03 eV from the valence-band top by a hydrogen-like model.", "At a charge of −1, it has 2 Se at 2.58 Å and 2 Te at 2.74 Å, where Cd had 2 Se at 2.69 Å and 2 Te at 2.80 Å.", "In HSE06 some of the charge is in a band at a charge of 0, so that state is left out.", "These further numbers aren't settled. A state at a charge of 0 isn't counted, since some of the charge is in a band. If it is counted, then by HSE06's own states, at 0 and −1, (0/−1) lies 0.03 eV above the valence-band top. The energy of so spread a hole depends on the cell. At its one k-point, the perfect crystal's highest filled level lies 0.23 eV below the valence-band top, and the hole gains up to 0.11 eV by exchange with itself.", "With so narrow a gap in r²SCAN the bands are far from parabolic, so the band mass is rough, and so is a shallow level's depth. Only the nearest neighbours are listed, so longer bonds may be left out.", "In r²SCAN+rVV10 the crystal's bands meet or nearly do, so its step to the valence-band top is rough."]}, "run_times": {"this_property": ["Our DFT code, r²SCAN single point, 2 runs (8 atoms): 12 s (4×4×4 k-mesh) and 37 s (432 k-points) on 4 vCPUs (AMD EPYC).", "Our DFT code, r²SCAN single point with band energies (8 atoms, 245 k-points, bands at 183 k-points): 16 s on 16 vCPUs (AMD EPYC).", "Our DFT code, r²SCAN single point with band energies, 3 runs (8 atoms): from 17 s (5×5×5 k-mesh, bands at 4 k-points) to 25 s (245 k-points, bands at 4 k-points) on 4 vCPUs (AMD EPYC), summing to 64 s.", "Our DFT code, HSE06 single point with band energies, 2 runs (8 atoms, 75 k-points): 90 s (bands at 4 k-points) and 1.7 min (bands at 3 k-points) on 16 vCPUs (AMD EPYC).", "Our DFT code, HSE06 single point (8 atoms, 75 k-points): 66 s on 16 vCPUs (AMD EPYC).", "Our DFT code, r²SCAN DFPT permittivity and Born charges with their ground state (8 atoms, 45 k-points): 14 min on 4 vCPUs (AMD EPYC).", "Our DFT code, r²SCAN DFPT Γ-point phonons with their ground state (8 atoms, 45 k-points): 14 min on 16 vCPUs (AMD EPYC).", "pydefect, finite-size charge corrections, 8 runs: 2 to 3 s each on 4 vCPUs (AMD EPYC), summing to 18 s.", "Its runs, timed or not, include those on the perfect crystal, and the semilocal search for the defect's structures."]}}